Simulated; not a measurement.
{"formula": "RbCeAuSe3", "space_group": "Cmcm", "property": "effective masses", "method": {"name": "r²SCAN+rVV10 without spin–orbit coupling or phonons, as the bare bands' conductivity masses, averaged over each edge's carriers at 300 K", "program": "The DFT code and BoltzTraP2 26.3.1"}, "notes": ["A carrier's mass is the harmonic mean over directions.", "The distance to the next band is the least at one k-point, among the states within 0.1 eV of the edge.", "A density-of-states mass gives the effective density of states at 300 K, and can lie under the conductivity mass where a band isn't parabolic.", "Spin–orbit coupling on its heavy atoms can change the masses markedly.", "Values are capped at 50 mₑ. A heavier mass is only rough, and the interpolation's noise can make it far too light.", "Coordinates of k are in the reciprocal axes of the conventional cell.", "The remaining notes are on the crystal's structure and ground state.", "r²SCAN leaves the 4f electron of trivalent Ce at the Fermi level, which can make an insulator a metal. A partly filled 4f shell has several states in r²SCAN, and a calculation can end in one that is up to 0.1 eV per atom above the lowest.", "With spin–orbit coupling a gap in r²SCAN+rVV10 is usually too narrow, so it needn't be nearer the real one than the gap without."], "caution": "Some of these results are doubtful; see the notes after them.", "structure": {"cell": {"a": 4.218, "b": 14.894, "c": 10.778}, "sites": [["Rb", "4c", 0, 0.252, 0.25], ["Ce", "4a", 0, 0, 0], ["Au", "4c", 0, 0.5426, 0.25], ["Se", "4c", 0, 0.9329, 0.25], ["Se", "8f", 0, 0.3714, 0.5446]], "relaxed_in": "r²SCAN+rVV10", "starting_structure": "a calculated one, made by putting other elements into a structure from the Materials Project or the Crystallography Open Database and relaxing it with the learned potential PET-OMat"}, "values": {"electron_mass_mₑ": 43, "electron_masses_by_direction_mₑ": {"along a": 17, "along c": "over 50", "along b": "over 50"}, "electron_density_of_states_mass_mₑ": 34, "effective_density_of_conduction_states_at_300_K_per_cm3": 4.9e+21, "conduction_bottom_at": "zone-boundary point k = (0.5, 0.5, 0)", "distance_to_the_next_conduction_band_eV": 0.0, "hole_mass_mₑ": 1.3, "hole_masses_by_direction_mₑ": {"along a": 0.53, "along c": 2.3, "along b": "over 50"}, "hole_density_of_states_mass_mₑ": 3.1, "effective_density_of_valence_states_at_300_K_per_cm3": 1.3e+20, "valence_top_at": "Γ", "distance_to_the_next_valence_band_eV": 0.1}, "ground_state": {"method": "r²SCAN+rVV10", "program": "dft", "energy_above_hull_meV_per_atom": 0, "magnetic_order": "none"}, "notes_on_the_results": {"notes": ["Electrons, whose edge lies at the zone-boundary point k = (0.5, 0.5, 0): 17.4 mₑ along a, 91 along c and 1200 along b, with a harmonic mean of 43.4. Their density-of-states mass, with all bands and valleys, is 33.8 mₑ. At the edge's own wavevector, the next band lies 0.02 eV higher. Among the states within 0.1 eV of the edge, that vertical distance falls to zero.", "Holes, whose edge lies at Γ: 0.53 mₑ along a, 2.26 along c and 600 along b, with a harmonic mean of 1.28. Their density-of-states mass, with all bands and valleys, is 3.06 mₑ. At the edge's own wavevector, the next band lies 0.30 eV lower. Among the states within 0.1 eV of the edge, that vertical distance falls to about 0.10 eV.", "The gap of these bands, 0.71 eV, is well under HSE06's with spin–orbit coupling, 1.24, so their edges may be other states than the real ones, or have other shapes.", "The conduction band may be cerium's 4f, which r²SCAN misplaces.", "The remaining notes are on the crystal's structure and ground state.", "At its size, the gap in r²SCAN+rVV10 is typically 20 to 40% too narrow, by our tests, and can be under half the real one.", "Its Ce comes out tetravalent, with no moment, which is doubtful in a compound without N, O, F or Cl: in our tests Ce was trivalent in all 30 such compounds that had a gap and a measured structure, though most of their formulas ask for that. So the real crystal, if it exists, may have moments on Ce, and then a narrower gap or none, whatever the method's usual error."], "on_the_method": {"known_error": "We have no test on bands as narrow as its electrons', whose masses depend strongly on the functional, and whose real carriers often hop as small polarons."}}, "run_times": {"this_property": ["r²SCAN+rVV10 single point with band energies, 6 runs (12 atoms, 80 k-points): from 6 s (bands at 42 k-points) to 25 s (bands at 221 k-points) on 16 vCPUs, summing to 1.7 min.", "r²SCAN+rVV10 single point with band energies (12 atoms, 80 k-points, bands at 1 k-point): 22 s on 4 vCPUs (Intel Xeon).", "BoltzTraP2, band interpolation and Boltzmann transport (12 atoms, 18 bands, 602 irreducible k-points): 17 s on 4 vCPUs (AMD EPYC).", "Together these used 30 vCPU-minutes."]}}